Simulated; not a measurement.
{"material": "amorphous Ta₀.₆B₀.₄O₂.₁ on 4H-SiC", "family": "amorphous insulators on GaN and silicon carbide", "design": {"channel": "4H-SiC", "host": "Ta", "guest": "B", "share": 0.4, "nitrogen": 0}, "what": "one periodic stack of amorphous Ta₀.₆B₀.₄O₂.₁ and 4H-SiC(0001), with two interfaces", "formula": "Ta19B13C120H24O79Si120", "method": "Quenched from the melt with the learned potential PET-MAD, and partly relaxed in r²SCAN with the channel's inner planes held. The barriers use this stack's line-up, HSE06 edges for the channel, and dielectric-dependent PBE0 edges for the vibrating glass. The channel is two mirrored halves, whose backs are capped with hydrogen and face each other across a gap.", "check_against_measurements": {"summary": "Barriers for holes were compared with 18 photoemission values from three groups, mostly of simple oxides on GaN. A change of insulator within one group's values was 0.63 eV off, against 1.03 eV for predicting no change, but among the metal oxides alone it was hardly better than predicting no change. Barriers for electrons failed the same check (1.6 eV off, no better than no change), and oxynitrides, the interface's own dipole and the other properties are unchecked.", "properties": {"barrier for holes": {"bar": "missed, with an error in a change of 0.63 eV, where 0.5 was allowed and predicting no change gives 1.03", "least_change_taken_as_resolved": "0.65 eV"}}, "failed": {"barrier for electrons": "an error in a change of 1.63 eV, against a bar of 0.50 and 1.60 for predicting no change"}}, "known_limit": "Against 12 measured cases on GaN and SiC, ten of this method's conduction edges were within about 0.8 eV, as often high as low. MgO's was about 3 eV too low, and that of an oxide of Al and Ti 1.5 eV too high. So a change in the barrier for electrons between insulators was no better than predicting none.", "caveats": ["By our own rule, a cell is partly crystallised if its cations' strongest Bragg peak is over half a perfect crystal's. Glassy ones have 0.15 to 0.4 of it, and some lie between.", "The hybrid's gaps of these glasses can miss those of real films by about 2 eV either way. Silica's is 9.9 eV against a measured 8.9 (Afanas'ev and Stesmans, 2000), and MgO's barriers on GaN are 2.3 eV for holes and 0.1 for electrons, against a measured 1.2 and 2.8 (Supardan and colleagues, 2019)."], "quench_ps": 13.8, "partly_crystallised": false, "strongest_bragg_peak_of_the_cations": 0.243, "barriers_ev": {"electrons": 0.574, "holes": 2.734}, "r2scan_gap_at_one_k_point_ev": 2.574, "largest_force_left_ev_angstrom": 0.125, "structure_from_learned_potential": {"lattice_angstrom": [[9.228, 5.328, 0.0], [-9.228, 5.328, 0.0], [0.0, 0.0, 46.003]], "sites_fractional": [["Si", 0.0016, 0.5048, 0.5941], ["Si", 0.1651, 0.8325, 0.5941], ["Si", 0.0011, 0.0039, 0.5964], ["Si", 0.1665, 0.3336, 0.5959], ["Si", 0.3308, 0.6706, 0.595], ["Si", 0.3328, 0.1701, 0.5957], ["Si", 0.5018, 0.5054, 0.5963], ["Si", 0.6685, 0.8332, 0.5954], ["Si", 0.4944, 0.9964, 0.5945], ["Si", 0.6684, 0.3323, 0.5976], ["Si", 0.8273, 0.6644, 0.596], ["Si", 0.8319, 0.17, 0.5976], ["C", 0.1664, 0.6688, 0.58], ["C", 0.3305, 0.0022, 0.5815], ["C", 0.1663, 0.1678, 0.5815], ["C", 0.3322, 0.5024, 0.5831], ["C", 0.5007, 0.8331, 0.5816], ["C", 0.5019, 0.3358, 0.5835], ["C", 0.6662, 0.6676, 0.5807], ["C", 0.8349, 0.0041, 0.5833], ["C", 0.6639, 0.1648, 0.5829], ["C", 0.8314, 0.4996, 0.5823], ["C", 0.9974, 0.8337, 0.5835], ["C", 0.9993, 0.3345, 0.5827], ["Si", 0.1667, 0.6669, 0.54], ["Si", 0.3328, 0.0007, 0.5407], ["Si", 0.1664, 0.1666, 0.5409], ["Si", 0.3332, 0.5006, 0.5414], ["Si", 0.5003, 0.833, 0.5408], ["Si", 0.5008, 0.3339, 0.5417], ["Si", 0.6664, 0.6665, 0.5407], ["Si", 0.8338, 0.0011, 0.5416], ["Si", 0.6663, 0.1663, 0.5415], ["Si", 0.8323, 0.4997, 0.5412], ["Si", 0.9993, 0.8334, 0.5414], ["Si", 0.9997, 0.3331, 0.5413], ["C", 0.1667, 0.5, 0.5274], ["C", 0.3333, 0.8333, 0.5274], ["C", 0.1667, 1.0, 0.5274], ["C", 0.3333, 0.3333, 0.5274], ["C", 0.5, 0.6667, 0.5274], ["C", 0.5, 0.1667, 0.5274], ["C", 0.6667, 0.5, 0.5274], ["C", 0.8333, 0.8333, 0.5274], ["C", 0.6667, 1.0, 0.5274], ["C", 0.8333, 0.3333, 0.5274], ["C", 0.0, 0.6667, 0.5274], ["C", 0.0, 0.1667, 0.5274], ["Si", 0.1667, 0.5, 0.4862], ["Si", 0.3333, 0.8333, 0.4862], ["Si", 0.1667, 1.0, 0.4862], ["Si", 0.3333, 0.3333, 0.4862], ["Si", 0.5, 0.6667, 0.4862], ["Si", 0.5, 0.1667, 0.4862], ["Si", 0.6667, 0.5, 0.4862], ["Si", 0.8333, 0.8333, 0.4862], ["Si", 0.6667, 1.0, 0.4862], ["Si", 0.8333, 0.3333, 0.4862], ["Si", 0.0, 0.6667, 0.4862], ["Si", 0.0, 0.1667, 0.4862], ["C", 0.1667, 0.6667, 0.4725], ["C", 0.3333, 0.0, 0.4725], ["C", 0.1667, 0.1667, 0.4725], ["C", 0.3333, 0.5, 0.4725], ["C", 0.5, 0.8333, 0.4725], ["C", 0.5, 0.3333, 0.4725], ["C", 0.6667, 0.6667, 0.4725], ["C", 0.8333, 0.0, 0.4725], ["C", 0.6667, 0.1667, 0.4725], ["C", 0.8333, 0.5, 0.4725], ["C", 0.0, 0.8333, 0.4725], ["C", 0.0, 0.3333, 0.4725], ["Si", 0.1667, 0.6667, 0.4315], ["Si", 0.3333, 0.0, 0.4315], ["Si", 0.1667, 0.1667, 0.4315], ["Si", 0.3333, 0.5, 0.4315], ["Si", 0.5, 0.8333, 0.4315], ["Si", 0.5, 0.3333, 0.4315], ["Si", 0.6667, 0.6667, 0.4315], ["Si", 0.8333, 0.0, 0.4315], ["Si", 0.6667, 0.1667, 0.4315], ["Si", 0.8333, 0.5, 0.4315], ["Si", 0.0, 0.8333, 0.4315], ["Si", 0.0, 0.3333, 0.4315], ["C", 1.0, 0.5, 0.4179], ["C", 0.1667, 0.8333, 0.4179], ["C", 0.0, 0.0, 0.4179], ["C", 0.1667, 0.3333, 0.4179], ["C", 0.3333, 0.6667, 0.4179], ["C", 0.3333, 0.1667, 0.4179], ["C", 0.5, 0.5, 0.4179], ["C", 0.6667, 0.8333, 0.4179], ["C", 0.5, 1.0, 0.4179], ["C", 0.6667, 0.3333, 0.4179], ["C", 0.8333, 0.6667, 0.4179], ["C", 0.8333, 0.1667, 0.4179], ["Si", 1.0, 0.5, 0.3768], ["Si", 0.1667, 0.8333, 0.3768], ["Si", 0.0, 0.0, 0.3768], ["Si", 0.1667, 0.3333, 0.3768], ["Si", 0.3333, 0.6667, 0.3768], ["Si", 0.3333, 0.1667, 0.3768], ["Si", 0.5, 0.5, 0.3768], ["Si", 0.6667, 0.8333, 0.3768], ["Si", 0.5, 1.0, 0.3768], ["Si", 0.6667, 0.3333, 0.3768], ["Si", 0.8333, 0.6667, 0.3768], ["Si", 0.8333, 0.1667, 0.3768], ["C", 0.1667, 0.6667, 0.3631], ["C", 0.3333, 0.0, 0.3631], ["C", 0.1667, 0.1667, 0.3631], ["C", 0.3333, 0.5, 0.3631], ["C", 0.5, 0.8333, 0.3631], ["C", 0.5, 0.3333, 0.3631], ["C", 0.6667, 0.6667, 0.3631], ["C", 0.8333, 0.0, 0.3631], ["C", 0.6667, 0.1667, 0.3631], ["C", 0.8333, 0.5, 0.3631], ["C", 0.0, 0.8333, 0.3631], ["C", 0.0, 0.3333, 0.3631], ["H", 0.1667, 0.6667, 0.3398], ["H", 0.3333, 0.0, 0.3398], ["H", 0.1667, 0.1667, 0.3398], ["H", 0.3333, 0.5, 0.3398], ["H", 0.5, 0.8333, 0.3398], ["H", 0.5, 0.3333, 0.3398], ["H", 0.6667, 0.6667, 0.3398], ["H", 0.8333, 0.0, 0.3398], ["H", 0.6667, 0.1667, 0.3398], ["H", 0.8333, 0.5, 0.3398], ["H", 0.0, 0.8333, 0.3398], ["H", 0.0, 0.3333, 0.3398], ["Si", 0.0033, 0.5055, 0.9987], ["Si", 0.168, 0.8393, 0.0009], ["Si", 0.0012, 0.0011, 0.9991], ["Si", 0.1659, 0.3352, 0.0011], ["Si", 0.332, 0.6681, 0.0022], ["Si", 0.3285, 0.1704, 0.9976], ["Si", 0.4954, 0.5019, 0.9992], ["Si", 0.663, 0.8337, 0.9987], ["Si", 0.4998, 0.0042, 1.0], ["Si", 0.6671, 0.3309, 0.9981], ["Si", 0.8358, 0.6716, 0.0], ["Si", 0.8348, 0.1684, 0.002], ["C", 0.1658, 0.6704, 0.0141], ["C", 0.3344, 0.0064, 0.0131], ["C", 0.1642, 0.1677, 0.0138], ["C", 0.3315, 0.5005, 0.015], ["C", 0.4999, 0.8367, 0.0137], ["C", 0.5, 0.3349, 0.0114], ["C", 0.6655, 0.6679, 0.0125], ["C", 0.8329, 0.9989, 0.0129], ["C", 0.6674, 0.1681, 0.0144], ["C", 0.833, 0.501, 0.012], ["C", 0.0001, 0.8366, 0.0145], ["C", 0.0004, 0.3376, 0.0137], ["Si", 0.166, 0.6671, 0.0549], ["Si", 0.3337, 0.0017, 0.0543], ["Si", 0.1663, 0.1664, 0.0546], ["Si", 0.3331, 0.4996, 0.0552], ["Si", 0.5005, 0.8343, 0.0547], ["Si", 0.4999, 0.3333, 0.0536], ["Si", 0.6663, 0.6668, 0.0541], ["Si", 0.8332, 0.9992, 0.0544], ["Si", 0.6665, 0.167, 0.0549], ["Si", 0.8332, 0.4999, 0.0539], ["Si", 1.0, 0.8342, 0.0549], ["Si", 0.0002, 0.3346, 0.0548], ["C", 0.1667, 0.5, 0.0683], ["C", 0.3333, 0.8333, 0.0683], ["C", 0.1667, 1.0, 0.0683], ["C", 0.3333, 0.3333, 0.0683], ["C", 0.5, 0.6667, 0.0683], ["C", 0.5, 0.1667, 0.0683], ["C", 0.6667, 0.5, 0.0683], ["C", 0.8333, 0.8333, 0.0683], ["C", 0.6667, 1.0, 0.0683], ["C", 0.8333, 0.3333, 0.0683], ["C", 0.0, 0.6667, 0.0683], ["C", 0.0, 0.1667, 0.0683], ["Si", 0.1667, 0.5, 0.1095], ["Si", 0.3333, 0.8333, 0.1095], ["Si", 0.1667, 1.0, 0.1095], ["Si", 0.3333, 0.3333, 0.1095], ["Si", 0.5, 0.6667, 0.1095], ["Si", 0.5, 0.1667, 0.1095], ["Si", 0.6667, 0.5, 0.1095], ["Si", 0.8333, 0.8333, 0.1095], ["Si", 0.6667, 1.0, 0.1095], ["Si", 0.8333, 0.3333, 0.1095], ["Si", 0.0, 0.6667, 0.1095], ["Si", 0.0, 0.1667, 0.1095], ["C", 0.1667, 0.6667, 0.1232], ["C", 0.3333, 0.0, 0.1232], ["C", 0.1667, 0.1667, 0.1232], ["C", 0.3333, 0.5, 0.1232], ["C", 0.5, 0.8333, 0.1232], ["C", 0.5, 0.3333, 0.1232], ["C", 0.6667, 0.6667, 0.1232], ["C", 0.8333, 0.0, 0.1232], ["C", 0.6667, 0.1667, 0.1232], ["C", 0.8333, 0.5, 0.1232], ["C", 0.0, 0.8333, 0.1232], ["C", 0.0, 0.3333, 0.1232], ["Si", 0.1667, 0.6667, 0.1642], ["Si", 0.3333, 0.0, 0.1642], ["Si", 0.1667, 0.1667, 0.1642], ["Si", 0.3333, 0.5, 0.1642], ["Si", 0.5, 0.8333, 0.1642], ["Si", 0.5, 0.3333, 0.1642], ["Si", 0.6667, 0.6667, 0.1642], ["Si", 0.8333, 0.0, 0.1642], ["Si", 0.6667, 0.1667, 0.1642], ["Si", 0.8333, 0.5, 0.1642], ["Si", 0.0, 0.8333, 0.1642], ["Si", 0.0, 0.3333, 0.1642], ["C", 1.0, 0.5, 0.1778], ["C", 0.1667, 0.8333, 0.1778], ["C", 0.0, 0.0, 0.1778], ["C", 0.1667, 0.3333, 0.1778], ["C", 0.3333, 0.6667, 0.1778], ["C", 0.3333, 0.1667, 0.1778], ["C", 0.5, 0.5, 0.1778], ["C", 0.6667, 0.8333, 0.1778], ["C", 0.5, 1.0, 0.1778], ["C", 0.6667, 0.3333, 0.1778], ["C", 0.8333, 0.6667, 0.1778], ["C", 0.8333, 0.1667, 0.1778], ["Si", 1.0, 0.5, 0.2189], ["Si", 0.1667, 0.8333, 0.2189], ["Si", 0.0, 0.0, 0.2189], ["Si", 0.1667, 0.3333, 0.2189], ["Si", 0.3333, 0.6667, 0.2189], ["Si", 0.3333, 0.1667, 0.2189], ["Si", 0.5, 0.5, 0.2189], ["Si", 0.6667, 0.8333, 0.2189], ["Si", 0.5, 1.0, 0.2189], ["Si", 0.6667, 0.3333, 0.2189], ["Si", 0.8333, 0.6667, 0.2189], ["Si", 0.8333, 0.1667, 0.2189], ["C", 0.1667, 0.6667, 0.2326], ["C", 0.3333, 0.0, 0.2326], ["C", 0.1667, 0.1667, 0.2326], ["C", 0.3333, 0.5, 0.2326], ["C", 0.5, 0.8333, 0.2326], ["C", 0.5, 0.3333, 0.2326], ["C", 0.6667, 0.6667, 0.2326], ["C", 0.8333, 0.0, 0.2326], ["C", 0.6667, 0.1667, 0.2326], ["C", 0.8333, 0.5, 0.2326], ["C", 0.0, 0.8333, 0.2326], ["C", 0.0, 0.3333, 0.2326], ["H", 0.1667, 0.6667, 0.2559], ["H", 0.3333, 0.0, 0.2559], ["H", 0.1667, 0.1667, 0.2559], ["H", 0.3333, 0.5, 0.2559], ["H", 0.5, 0.8333, 0.2559], ["H", 0.5, 0.3333, 0.2559], ["H", 0.6667, 0.6667, 0.2559], ["H", 0.8333, 0.0, 0.2559], ["H", 0.6667, 0.1667, 0.2559], ["H", 0.8333, 0.5, 0.2559], ["H", 0.0, 0.8333, 0.2559], ["H", 0.0, 0.3333, 0.2559], ["Ta", 0.0322, 0.4555, 0.7821], ["Ta", 0.231, 0.8879, 0.8301], ["O", 0.5152, 0.5261, 0.6312], ["O", 0.8594, 0.6261, 0.8783], ["O", 0.6452, 0.9667, 0.9237], ["O", 0.2738, 0.1848, 0.7789], ["O", 0.5057, 0.7084, 0.9216], ["O", 0.3186, 0.6993, 0.6303], ["O", 0.8591, 0.6953, 0.9648], ["O", 0.8628, 0.2034, 0.6949], ["O", 0.701, 0.5234, 0.8329], ["B", 0.1808, 0.0317, 0.8845], ["O", 0.8964, 0.481, 0.8031], ["Ta", 0.8831, 0.5428, 0.843], ["O", 0.6535, 0.8292, 0.9633], ["O", 0.2299, 0.8571, 0.7888], ["Ta", 0.7822, 0.0789, 0.8108], ["O", 0.6161, 0.8438, 0.8206], ["O", 0.9426, 0.2633, 0.798], ["O", 0.1444, 0.2765, 0.6869], ["O", 0.1656, 0.3335, 0.9652], ["O", 0.0488, 0.7195, 0.8334], ["Ta", 0.6697, 0.6868, 0.831], ["O", 0.842, 0.9786, 0.7833], ["O", 0.9332, 0.7673, 0.7282], ["O", 0.4542, 0.5775, 0.828], ["O", 0.6522, 0.3148, 0.691], ["B", 0.5055, 0.7796, 0.746], ["O", 0.5426, 0.7415, 0.6772], ["O", 0.226, 0.9555, 0.7298], ["B", 0.3346, 0.2673, 0.7553], ["O", 0.5125, 0.018, 0.9646], ["O", 0.8258, 0.7787, 0.6836], ["O", 0.3022, 0.0878, 0.8223], ["O", 0.1944, 0.154, 0.8719], ["O", 0.0189, 0.0218, 0.6329], ["O", 0.3088, 0.8275, 0.6703], ["O", 0.5846, 0.7212, 0.7347], ["O", 0.9209, 0.4101, 0.8623], ["Ta", 0.0987, 0.6326, 0.6636], ["B", 0.8078, 0.7131, 0.8873], ["O", 0.8095, 0.6602, 0.6313], ["O", 0.8159, 0.1074, 0.8539], ["O", 0.0131, 0.7208, 0.6834], ["O", 0.1848, 0.8242, 0.63], ["B", 0.0797, 0.5739, 0.9369], ["O", 0.1878, 0.5631, 0.6896], ["O", 0.6793, 0.824, 0.6303], ["O", 0.9341, 0.4405, 0.6784], ["O", 0.779, 0.2469, 0.9076], ["B", 0.923, 0.7582, 0.699], ["Ta", 0.6073, 0.5713, 0.7509], ["O", 0.455, 0.9643, 0.6292], ["Ta", 0.1703, 0.1673, 0.6552], ["Ta", 0.348, 0.5424, 0.9378], ["O", 0.3027, 0.3625, 0.9173], ["B", 0.8989, 0.9009, 0.7949], ["O", 0.1621, 0.8489, 0.9659], ["O", 0.6853, 0.4754, 0.7296], ["O", 0.2058, 0.5597, 0.8023], ["O", 0.0429, 0.6692, 0.9241], ["Ta", 0.0442, 0.363, 0.7027], ["O", 0.0122, 0.0012, 0.9628], ["O", 0.6034, 0.5084, 0.6841], ["B", 0.1783, 0.2428, 0.8526], ["O", 0.3156, 0.213, 0.7279], ["O", 0.9986, 0.881, 0.7804], ["O", 0.3609, 0.8219, 0.8383], ["O", 0.1703, 0.3201, 0.6312], ["O", 0.052, 0.3792, 0.7433], ["O", 0.0153, 0.5265, 0.6291], ["O", 0.3026, 0.1774, 0.9627], ["O", 0.8679, 0.8007, 0.9105], ["O", 0.6745, 0.3059, 0.9628], ["B", 0.6451, 0.4304, 0.7005], ["O", 0.6825, 0.322, 0.6328], ["O", 0.8632, 0.8456, 0.8227], ["O", 0.4463, 0.7431, 0.7725], ["O", 0.3216, 0.176, 0.6317], ["O", 0.3278, 0.6585, 0.9673], ["Ta", 0.0094, 0.816, 0.9387], ["O", 0.6994, 0.7167, 0.8712], ["Ta", 0.4885, 0.87, 0.6879], ["Ta", 0.6889, 0.1498, 0.9423], ["O", 0.4777, 0.8669, 0.7286], ["O", 0.2089, 0.0694, 0.6865], ["O", 0.0046, 0.1855, 0.9127], ["O", 0.8371, 0.1681, 0.966], ["O", 0.829, 0.1854, 0.633], ["Ta", 0.9264, 0.2491, 0.8808], ["O", 0.4222, 0.4177, 0.7581], ["O", 0.0162, 0.5126, 0.9633], ["O", 0.1101, 0.3149, 0.8614], ["O", 0.6096, 0.0548, 0.6766], ["O", 0.6821, 0.6424, 0.7859], ["Ta", 0.4088, 0.711, 0.8126], ["O", 0.2203, 0.2577, 0.8239], ["O", 0.149, 0.0153, 0.9146], ["O", 0.1698, 0.5362, 0.923], ["O", 0.0577, 0.6224, 0.7565], ["B", 0.3276, 0.84, 0.6381], ["Ta", 0.1617, 0.1935, 0.9357], ["Ta", 0.6672, 0.6718, 0.6568], ["O", 0.4705, 0.5082, 0.9644], ["B", 0.269, 0.1805, 0.8088], ["O", 0.1962, 0.9311, 0.8702], ["Ta", 0.0951, 0.8136, 0.7567], ["B", 0.2491, 0.0776, 0.715], ["O", 0.6374, 0.0943, 0.7983], ["Ta", 0.7546, 0.2531, 0.6654], ["B", 0.6027, 0.8364, 0.9361]]}, "structure_after_r2scan": {"lattice_angstrom": [[9.228, 5.328, 0.0], [-9.228, 5.328, 0.0], [0.0, 0.0, 46.003]], "sites_fractional": [["Si", 0.0024, 0.5023, 0.5936], ["Si", 0.1667, 0.8312, 0.5942], ["Si", 0.0014, 0.0011, 0.5963], ["Si", 0.1665, 0.3304, 0.5962], ["Si", 0.3308, 0.668, 0.5951], ["Si", 0.3341, 0.168, 0.5956], ["Si", 0.5025, 0.504, 0.5964], ["Si", 0.6694, 0.8314, 0.5955], ["Si", 0.496, 0.995, 0.5947], ["Si", 0.6701, 0.3306, 0.5979], ["Si", 0.8287, 0.6628, 0.5956], ["Si", 0.8326, 0.1676, 0.5971], ["C", 0.1671, 0.6673, 0.58], ["C", 0.3322, 0.0009, 0.5817], ["C", 0.1671, 0.1656, 0.5816], ["C", 0.3322, 0.5, 0.5834], ["C", 0.5012, 0.8313, 0.5819], ["C", 0.5031, 0.3346, 0.5839], ["C", 0.6667, 0.666, 0.5808], ["C", 0.8353, 0.0021, 0.5832], ["C", 0.6645, 0.1631, 0.5829], ["C", 0.8325, 0.498, 0.5823], ["C", 0.9988, 0.8321, 0.5834], ["C", 0.0003, 0.3325, 0.5826], ["Si", 0.1669, 0.6668, 0.54], ["Si", 0.333, 0.0005, 0.5408], ["Si", 0.1665, 0.1663, 0.5409], ["Si", 0.3331, 0.5002, 0.5415], ["Si", 0.5004, 0.8326, 0.541], ["Si", 0.5011, 0.3337, 0.5418], ["Si", 0.6664, 0.6663, 0.5407], ["Si", 0.8338, 0.0007, 0.5415], ["Si", 0.6662, 0.1659, 0.5414], ["Si", 0.8323, 0.4993, 0.5412], ["Si", 0.9996, 0.8332, 0.5413], ["Si", 1.0, 0.3326, 0.5413], ["C", 0.1667, 0.5, 0.5274], ["C", 0.3333, 0.8333, 0.5274], ["C", 0.1667, 1.0, 0.5274], ["C", 0.3333, 0.3333, 0.5274], ["C", 0.5, 0.6667, 0.5274], ["C", 0.5, 0.1667, 0.5274], ["C", 0.6667, 0.5, 0.5274], ["C", 0.8333, 0.8333, 0.5274], ["C", 0.6667, 1.0, 0.5274], ["C", 0.8333, 0.3333, 0.5274], ["C", 0.0, 0.6667, 0.5274], ["C", 0.0, 0.1667, 0.5274], ["Si", 0.1667, 0.5, 0.4862], ["Si", 0.3333, 0.8333, 0.4862], ["Si", 0.1667, 1.0, 0.4862], ["Si", 0.3333, 0.3333, 0.4862], ["Si", 0.5, 0.6667, 0.4862], ["Si", 0.5, 0.1667, 0.4862], ["Si", 0.6667, 0.5, 0.4862], ["Si", 0.8333, 0.8333, 0.4862], ["Si", 0.6667, 1.0, 0.4862], ["Si", 0.8333, 0.3333, 0.4862], ["Si", 0.0, 0.6667, 0.4862], ["Si", 0.0, 0.1667, 0.4862], ["C", 0.1667, 0.6667, 0.4725], ["C", 0.3333, 0.0, 0.4725], ["C", 0.1667, 0.1667, 0.4725], ["C", 0.3333, 0.5, 0.4725], ["C", 0.5, 0.8333, 0.4725], ["C", 0.5, 0.3333, 0.4725], ["C", 0.6667, 0.6667, 0.4725], ["C", 0.8333, 0.0, 0.4725], ["C", 0.6667, 0.1667, 0.4725], ["C", 0.8333, 0.5, 0.4725], ["C", 0.0, 0.8333, 0.4725], ["C", 0.0, 0.3333, 0.4725], ["Si", 0.1667, 0.6667, 0.4315], ["Si", 0.3333, 0.0, 0.4315], ["Si", 0.1667, 0.1667, 0.4315], ["Si", 0.3333, 0.5, 0.4315], ["Si", 0.5, 0.8333, 0.4315], ["Si", 0.5, 0.3333, 0.4315], ["Si", 0.6667, 0.6667, 0.4315], ["Si", 0.8333, 0.0, 0.4315], ["Si", 0.6667, 0.1667, 0.4315], ["Si", 0.8333, 0.5, 0.4315], ["Si", 0.0, 0.8333, 0.4315], ["Si", 0.0, 0.3333, 0.4315], ["C", 1.0, 0.5, 0.4179], ["C", 0.1667, 0.8333, 0.4179], ["C", 0.0, 0.0, 0.4179], ["C", 0.1667, 0.3333, 0.4179], ["C", 0.3333, 0.6667, 0.4179], ["C", 0.3333, 0.1667, 0.4179], ["C", 0.5, 0.5, 0.4179], ["C", 0.6667, 0.8333, 0.4179], ["C", 0.5, 1.0, 0.4179], ["C", 0.6667, 0.3333, 0.4179], ["C", 0.8333, 0.6667, 0.4179], ["C", 0.8333, 0.1667, 0.4179], ["Si", 1.0, 0.5, 0.3768], ["Si", 0.1667, 0.8333, 0.3768], ["Si", 0.0, 0.0, 0.3768], ["Si", 0.1667, 0.3333, 0.3768], ["Si", 0.3333, 0.6667, 0.3768], ["Si", 0.3333, 0.1667, 0.3768], ["Si", 0.5, 0.5, 0.3768], ["Si", 0.6667, 0.8333, 0.3768], ["Si", 0.5, 1.0, 0.3768], ["Si", 0.6667, 0.3333, 0.3768], ["Si", 0.8333, 0.6667, 0.3768], ["Si", 0.8333, 0.1667, 0.3768], ["C", 0.1667, 0.6667, 0.3631], ["C", 0.3333, 0.0, 0.3631], ["C", 0.1667, 0.1667, 0.3631], ["C", 0.3333, 0.5, 0.3631], ["C", 0.5, 0.8333, 0.3631], ["C", 0.5, 0.3333, 0.3631], ["C", 0.6667, 0.6667, 0.3631], ["C", 0.8333, 0.0, 0.3631], ["C", 0.6667, 0.1667, 0.3631], ["C", 0.8333, 0.5, 0.3631], ["C", 0.0, 0.8333, 0.3631], ["C", 0.0, 0.3333, 0.3631], ["H", 0.1667, 0.6667, 0.3398], ["H", 0.3333, 0.0, 0.3398], ["H", 0.1667, 0.1667, 0.3398], ["H", 0.3333, 0.5, 0.3398], ["H", 0.5, 0.8333, 0.3398], ["H", 0.5, 0.3333, 0.3398], ["H", 0.6667, 0.6667, 0.3398], ["H", 0.8333, 0.0, 0.3398], ["H", 0.6667, 0.1667, 0.3398], ["H", 0.8333, 0.5, 0.3398], ["H", 0.0, 0.8333, 0.3398], ["H", 0.0, 0.3333, 0.3398], ["Si", 0.0031, 0.5028, 0.999], ["Si", 0.1682, 0.8366, 0.0012], ["Si", 0.001, 0.9989, 0.9994], ["Si", 0.1653, 0.3324, 0.0013], ["Si", 0.3316, 0.6657, 0.0022], ["Si", 0.3294, 0.1679, 0.9982], ["Si", 0.4956, 0.5002, 0.9994], ["Si", 0.663, 0.8318, 0.9989], ["Si", 0.4997, 0.0019, 0.0001], ["Si", 0.6673, 0.3295, 0.9984], ["Si", 0.8356, 0.6696, 0.0003], ["Si", 0.834, 0.1662, 0.002], ["C", 0.166, 0.6682, 0.0141], ["C", 0.3344, 0.004, 0.0132], ["C", 0.1645, 0.1658, 0.0139], ["C", 0.3312, 0.4984, 0.0149], ["C", 0.4995, 0.8343, 0.0136], ["C", 0.5004, 0.3335, 0.0115], ["C", 0.6658, 0.6664, 0.0125], ["C", 0.8327, 0.9974, 0.0128], ["C", 0.6673, 0.1664, 0.0145], ["C", 0.8332, 0.4996, 0.012], ["C", 0.0003, 0.8345, 0.0145], ["C", 1.0, 0.3351, 0.0136], ["Si", 0.166, 0.6667, 0.0549], ["Si", 0.3337, 0.0012, 0.0544], ["Si", 0.1662, 0.1661, 0.0547], ["Si", 0.3329, 0.4993, 0.0552], ["Si", 0.5003, 0.8338, 0.0546], ["Si", 0.5001, 0.3331, 0.0537], ["Si", 0.6663, 0.6665, 0.0542], ["Si", 0.8332, 0.9989, 0.0544], ["Si", 0.6665, 0.1667, 0.055], ["Si", 0.8331, 0.4995, 0.054], ["Si", 1.0, 0.8339, 0.055], ["Si", 0.0001, 0.334, 0.0548], ["C", 0.1667, 0.5, 0.0683], ["C", 0.3333, 0.8333, 0.0683], ["C", 0.1667, 1.0, 0.0683], ["C", 0.3333, 0.3333, 0.0683], ["C", 0.5, 0.6667, 0.0683], ["C", 0.5, 0.1667, 0.0683], ["C", 0.6667, 0.5, 0.0683], ["C", 0.8333, 0.8333, 0.0683], ["C", 0.6667, 1.0, 0.0683], ["C", 0.8333, 0.3333, 0.0683], ["C", 0.0, 0.6667, 0.0683], ["C", 0.0, 0.1667, 0.0683], ["Si", 0.1667, 0.5, 0.1095], ["Si", 0.3333, 0.8333, 0.1095], ["Si", 0.1667, 1.0, 0.1095], ["Si", 0.3333, 0.3333, 0.1095], ["Si", 0.5, 0.6667, 0.1095], ["Si", 0.5, 0.1667, 0.1095], ["Si", 0.6667, 0.5, 0.1095], ["Si", 0.8333, 0.8333, 0.1095], ["Si", 0.6667, 1.0, 0.1095], ["Si", 0.8333, 0.3333, 0.1095], ["Si", 0.0, 0.6667, 0.1095], ["Si", 0.0, 0.1667, 0.1095], ["C", 0.1667, 0.6667, 0.1232], ["C", 0.3333, 0.0, 0.1232], ["C", 0.1667, 0.1667, 0.1232], ["C", 0.3333, 0.5, 0.1232], ["C", 0.5, 0.8333, 0.1232], ["C", 0.5, 0.3333, 0.1232], ["C", 0.6667, 0.6667, 0.1232], ["C", 0.8333, 0.0, 0.1232], ["C", 0.6667, 0.1667, 0.1232], ["C", 0.8333, 0.5, 0.1232], ["C", 0.0, 0.8333, 0.1232], ["C", 0.0, 0.3333, 0.1232], ["Si", 0.1667, 0.6667, 0.1642], ["Si", 0.3333, 0.0, 0.1642], ["Si", 0.1667, 0.1667, 0.1642], ["Si", 0.3333, 0.5, 0.1642], ["Si", 0.5, 0.8333, 0.1642], ["Si", 0.5, 0.3333, 0.1642], ["Si", 0.6667, 0.6667, 0.1642], ["Si", 0.8333, 0.0, 0.1642], ["Si", 0.6667, 0.1667, 0.1642], ["Si", 0.8333, 0.5, 0.1642], ["Si", 0.0, 0.8333, 0.1642], ["Si", 0.0, 0.3333, 0.1642], ["C", 1.0, 0.5, 0.1778], ["C", 0.1667, 0.8333, 0.1778], ["C", 0.0, 0.0, 0.1778], ["C", 0.1667, 0.3333, 0.1778], ["C", 0.3333, 0.6667, 0.1778], ["C", 0.3333, 0.1667, 0.1778], ["C", 0.5, 0.5, 0.1778], ["C", 0.6667, 0.8333, 0.1778], ["C", 0.5, 1.0, 0.1778], ["C", 0.6667, 0.3333, 0.1778], ["C", 0.8333, 0.6667, 0.1778], ["C", 0.8333, 0.1667, 0.1778], ["Si", 1.0, 0.5, 0.2189], ["Si", 0.1667, 0.8333, 0.2189], ["Si", 0.0, 0.0, 0.2189], ["Si", 0.1667, 0.3333, 0.2189], ["Si", 0.3333, 0.6667, 0.2189], ["Si", 0.3333, 0.1667, 0.2189], ["Si", 0.5, 0.5, 0.2189], ["Si", 0.6667, 0.8333, 0.2189], ["Si", 0.5, 1.0, 0.2189], ["Si", 0.6667, 0.3333, 0.2189], ["Si", 0.8333, 0.6667, 0.2189], ["Si", 0.8333, 0.1667, 0.2189], ["C", 0.1667, 0.6667, 0.2326], ["C", 0.3333, 0.0, 0.2326], ["C", 0.1667, 0.1667, 0.2326], ["C", 0.3333, 0.5, 0.2326], ["C", 0.5, 0.8333, 0.2326], ["C", 0.5, 0.3333, 0.2326], ["C", 0.6667, 0.6667, 0.2326], ["C", 0.8333, 0.0, 0.2326], ["C", 0.6667, 0.1667, 0.2326], ["C", 0.8333, 0.5, 0.2326], ["C", 0.0, 0.8333, 0.2326], ["C", 0.0, 0.3333, 0.2326], ["H", 0.1667, 0.6667, 0.2559], ["H", 0.3333, 0.0, 0.2559], ["H", 0.1667, 0.1667, 0.2559], ["H", 0.3333, 0.5, 0.2559], ["H", 0.5, 0.8333, 0.2559], ["H", 0.5, 0.3333, 0.2559], ["H", 0.6667, 0.6667, 0.2559], ["H", 0.8333, 0.0, 0.2559], ["H", 0.6667, 0.1667, 0.2559], ["H", 0.8333, 0.5, 0.2559], ["H", 0.0, 0.8333, 0.2559], ["H", 0.0, 0.3333, 0.2559], ["Ta", 0.0335, 0.4327, 0.7824], ["Ta", 0.2275, 0.8695, 0.8312], ["O", 0.5152, 0.5259, 0.6315], ["O", 0.8565, 0.6006, 0.8778], ["O", 0.6449, 0.9636, 0.9239], ["O", 0.2427, 0.1342, 0.78], ["O", 0.506, 0.7054, 0.9218], ["O", 0.3168, 0.6948, 0.6308], ["O", 0.8582, 0.6928, 0.9648], ["O", 0.874, 0.1957, 0.6936], ["O", 0.6966, 0.5003, 0.8319], ["B", 0.1757, 0.0186, 0.8851], ["O", 0.8945, 0.4591, 0.8019], ["Ta", 0.8804, 0.5205, 0.842], ["O", 0.6537, 0.8254, 0.9634], ["O", 0.2249, 0.8461, 0.7902], ["Ta", 0.7834, 0.0563, 0.8118], ["O", 0.6126, 0.8235, 0.8216], ["O", 0.9457, 0.2411, 0.7989], ["O", 0.159, 0.2735, 0.6874], ["O", 0.1649, 0.3266, 0.9651], ["O", 0.0484, 0.6959, 0.8337], ["Ta", 0.6606, 0.6594, 0.8317], ["O", 0.8379, 0.9544, 0.7834], ["O", 0.946, 0.7495, 0.7258], ["O", 0.4477, 0.5591, 0.8298], ["O", 0.6656, 0.3151, 0.6916], ["B", 0.4806, 0.7547, 0.7467], ["O", 0.5557, 0.745, 0.6786], ["O", 0.2294, 0.9373, 0.7295], ["B", 0.3088, 0.2266, 0.7579], ["O", 0.5128, 0.0152, 0.9648], ["O", 0.8341, 0.774, 0.6831], ["O", 0.3066, 0.0734, 0.8244], ["O", 0.1979, 0.1455, 0.8733], ["O", 0.0185, 0.0148, 0.6328], ["O", 0.3146, 0.8247, 0.6708], ["O", 0.5213, 0.6605, 0.7353], ["O", 0.9156, 0.3864, 0.8606], ["Ta", 0.1114, 0.6254, 0.6623], ["B", 0.8094, 0.6914, 0.8867], ["O", 0.8109, 0.6561, 0.6309], ["O", 0.8195, 0.0834, 0.8548], ["O", 0.0174, 0.7098, 0.6801], ["O", 0.1895, 0.8245, 0.6302], ["B", 0.0787, 0.5658, 0.9372], ["O", 0.1973, 0.5562, 0.6897], ["O", 0.6818, 0.8224, 0.6304], ["O", 0.9456, 0.4328, 0.678], ["O", 0.7841, 0.2395, 0.9073], ["B", 0.9315, 0.7476, 0.6967], ["Ta", 0.5697, 0.5322, 0.7529], ["O", 0.4601, 0.9634, 0.6297], ["Ta", 0.1712, 0.1582, 0.655], ["Ta", 0.3491, 0.5383, 0.9379], ["O", 0.3048, 0.3569, 0.9177], ["B", 0.8869, 0.8686, 0.7943], ["O", 0.1633, 0.8446, 0.966], ["O", 0.6631, 0.4588, 0.7302], ["O", 0.2052, 0.5395, 0.8032], ["O", 0.0437, 0.6627, 0.9246], ["Ta", 0.0539, 0.355, 0.7025], ["O", 0.0138, 0.9978, 0.963], ["O", 0.6101, 0.5033, 0.6827], ["B", 0.1762, 0.2282, 0.8532], ["O", 0.2973, 0.1869, 0.7296], ["O", 0.9761, 0.8352, 0.7795], ["O", 0.3578, 0.8052, 0.8403], ["O", 0.1683, 0.3115, 0.6316], ["O", 0.0553, 0.3631, 0.7436], ["O", 0.0171, 0.5187, 0.6287], ["O", 0.3053, 0.173, 0.963], ["O", 0.875, 0.7864, 0.9085], ["O", 0.6742, 0.3038, 0.963], ["B", 0.6454, 0.4242, 0.7001], ["O", 0.6872, 0.3197, 0.6332], ["O", 0.8538, 0.8177, 0.8227], ["O", 0.4387, 0.7418, 0.7745], ["O", 0.3235, 0.1705, 0.6319], ["O", 0.3262, 0.6522, 0.9671], ["Ta", 0.0107, 0.8103, 0.9391], ["O", 0.6947, 0.6891, 0.8717], ["Ta", 0.4949, 0.8687, 0.6884], ["Ta", 0.687, 0.1482, 0.9423], ["O", 0.4782, 0.8567, 0.7291], ["O", 0.2014, 0.0518, 0.6867], ["O", 0.005, 0.1717, 0.9129], ["O", 0.8339, 0.1642, 0.9658], ["O", 0.831, 0.1796, 0.6327], ["Ta", 0.9254, 0.2305, 0.8812], ["O", 0.3951, 0.3734, 0.7641], ["O", 0.0159, 0.5061, 0.9636], ["O", 0.1116, 0.3038, 0.8616], ["O", 0.6167, 0.0548, 0.678], ["O", 0.6599, 0.6209, 0.7858], ["Ta", 0.4051, 0.6962, 0.8143], ["O", 0.2094, 0.2309, 0.8241], ["O", 0.1527, 0.0069, 0.9154], ["O", 0.1675, 0.5267, 0.9231], ["O", 0.0676, 0.6075, 0.7572], ["B", 0.3311, 0.8411, 0.6385], ["Ta", 0.1664, 0.1879, 0.9365], ["Ta", 0.6723, 0.6698, 0.6563], ["O", 0.4706, 0.5047, 0.9644], ["B", 0.2568, 0.1501, 0.81], ["O", 0.1774, 0.9115, 0.8702], ["Ta", 0.0936, 0.7929, 0.7561], ["B", 0.2402, 0.0554, 0.715], ["O", 0.6418, 0.0797, 0.8008], ["Ta", 0.7637, 0.2507, 0.6651], ["B", 0.6025, 0.8335, 0.9364]]}, "definitions": "The barrier for holes is the channel's valence edge less the insulator's, and that for electrons is the insulator's conduction edge less the channel's. By our own rule, the glass's valence edge passes over one filled level for every 20 anions, which in oxides usually puts it 0.2 to 0.7 eV under the highest, and with nitrogen can put it further. Its conduction edge passes over up to as many empty levels that are spread over fewer than ten atoms.", "run_times": ["r²SCAN and HSE06 on the channel's crystal (8 atoms): 8 s on 16 vCPUs (Intel Xeon).", "melt, quench and vibrations of the glass with PET-MAD, 6 runs (105 atoms): 1,685 to 2,879 s each on 4 vCPUs (AMD EPYC).", "r²SCAN relaxation of the glass in the DFT code, 6 runs (105 atoms): 260 to 585 s each on 16 vCPUs (AMD EPYC, Intel Xeon).", "levels of the glass in the DFT code, once with HSE06 and twice with dielectric-dependent PBE0, 6 runs (105 atoms): 234 to 442 s each on 16 vCPUs (AMD EPYC).", "melt and quench of the insulator on the channel with PET-MAD, 10 runs (279 atoms): 723 to 2,339 s each on 16 vCPUs (AMD EPYC, Intel Xeon).", "r²SCAN relaxation of the stack in the DFT code, 10 runs (375 atoms): 193 to 416 s each on 16 vCPUs (AMD EPYC, Intel Xeon)."]}